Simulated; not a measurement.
{"formula": "TiFe2Co5", "space_group": "I4/mmm", "property": "magnetic ground state among collinear orders", "method": {"name": "r²SCAN", "program": "dft", "known_error": "On metals of V to Ni other than oxides and halides in our tests, it told rightly whether a magnet has a net moment or is an antiferromagnet in 82 of 96, made strong magnets' net moments 14% too large on average, and gave moments to 13 of 22 that have no magnetic order. Its competing phases and elements may have used any of our builds. Put on one zero, their energies agreed within 0.13 meV per atom in nine of ten, but about one magnetic run in fifty ended in another state."}, "notes": ["The moments are spins alone, and a site's is that within a sphere whose radius is about 0.4 of its atom's shortest bond.", "A label such as Co1 counts that element's sites, in the structure's order.", "Moments that are too large can reverse the polarisation's sign, as they do in iron.", "r²SCAN puts the magnetic metals Cr, Fe and Co too low in energy beside many of their compounds, so one that has been made can seem unstable, most of all where that element is among its competing phases.", "In our tests r²SCAN made most magnetic metals' net moments too large, a few by over half. A weak moment can be several times too large, and even a large one may not be real."], "caution": "Some of these results are doubtful; see the notes after them.", "values": {"magnetic_order": "ferrimagnetic", "kind_of_order_is_decided_in_this_method": true, "net_moment_μB_per_formula_unit": 13.45, "magnetisation_T": 1.67, "site_moments_μB": {"Ti": -0.59, "Fe": 3.05, "Co1": 1.94, "Co2": 1.77}, "spin_polarisation_at_fermi_level_percent": -18, "list_of_orders": [{"order": "parallel spins on Fe, Co1 and Co2 with Ti opposed", "energy_meV_per_magnetic_atom": 0}, {"order": "spins opposed in none of the Co2–Fe pairs at 2.43 Å, none at 2.46 Å, half of the Co1–Co2 pairs at 2.52 Å and none of the Co2–Co2 pairs at 2.82 Å", "energy_meV_per_magnetic_atom": 51}, {"order": "spins opposed in none of the Co2–Fe pairs at 2.43 Å, none at 2.46 Å, all of the Co1–Co2 pairs at 2.52 Å and none of the Co2–Co2 pairs at 2.82 Å", "energy_meV_per_magnetic_atom": 92}, {"order": "spins opposed in all of the Co2–Fe pairs at 2.43 Å, none at 2.46 Å, none of the Co1–Co2 pairs at 2.52 Å and 1/5 of the Co2–Co2 pairs at 2.82 Å", "energy_meV_per_magnetic_atom": 220}]}, "structure": {"cell": {"a": 3.993, "c": 11.776}, "sites": [["Ti", "2a", 0, 0, 0], ["Fe", "4e", 0, 0, 0.2525], ["Co", "2b", 0, 0, 0.5], ["Co", "8g", 0, 0.5, 0.1304]], "relaxed_in": "r²SCAN", "starting_structure": "a calculated one from the Alexandria database"}, "ground_state": {"method": "r²SCAN", "program": "dft", "energy_above_hull_meV_per_atom": 46}, "notes_on_the_results": {"notes": ["By their coarse meshes of k-points, the list's energies can be several meV off.", "The polarisation is averaged over about 0.1 eV, and is negative since it favours the minority spin.", "This is the lowest state found from 22 collinear starts. The list's distances and energies, per Fe or Co atom, are from rougher runs with fewer k-points, on the structure relaxed from parallel spins. With the two compared states relaxed and with the full k-points, the best other state whose large spins aren't parallel lies 43 meV per Fe or Co atom higher. The list leaves out further states, from +258 up."]}}